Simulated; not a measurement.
{"property": "hyperfine couplings of a paramagnetic defect, as ESR and ENDOR would see them", "host": "monoclinic HfO₂", "formula": "HfO2", "defect": "an interstitial Fe", "symbol": "Fe_i", "charge": 1, "spin_S": "3/2", "method": "Every coupling is calculated by DFT, and not measured, in the plane-wave PAW program VASP 6.6.1 (a patched build), with the tensors as in Szász, Hornos, Marsman and Gali (Phys. Rev. B 88, 075202). Each is under its method's name: the screened hybrid HSE06; DD-PBE0, an unscreened hybrid with a share of 1/ε∞ = 0.22 of exact exchange (with ε∞ from r²SCAN in our DFT code); the meta-GGA r²SCAN; or the GGA PBEsol. With less exact exchange a trapped carrier tends to spread further. The cell has 144 sites, on r²SCAN's lattice from our DFT code, with the Γ point alone, a cutoff of 400 eV and the PAW files Fe_pv, Hf_sv and O. The starting structure and the spin came from an earlier search over sites, shapes and spins, in r²SCAN and HSE06 in our DFT code. HSE06 relaxed it at that spin, aiming at forces under 0.05 eV/Å. Each method was then made self-consistent at that one structure and spin, from HSE06's orbitals. The contact term includes VASP's perturbative term for the core's polarisation at Fe and O, which VASP finds with a GGA's potential in every method. It leaves out the frozen core's polarisation at Hf. No quadrupole coupling is given for Hf, as the field gradient there depends too much on the PAW file or on spin–orbit coupling. No zero-field splitting is given, since this method can't give one for spins on heavier atoms or on separate anions. The calculation is scalar-relativistic, with no spin–orbit coupling, and so has no g shift and no orbital term. It has no vibrations either. Nuclear spins, moments and abundances are from EasySpin's table, after Stone (IAEA INDC(NDS)-0658 and 0650).", "lab_check": "For transition-metal guests' own nuclei, the method missed its check against 28 measured couplings: HSE06's median error in a coupling's size was 39%, with 8 within 30%. DD-PBE0's was 39%, r²SCAN's 51% and PBEsol's 48%. Even the 16 d³ and d⁵ ions of V to Fe, which have little orbital moment, were all too small in size in HSE06, by 30 to 57%. The 5 d⁷ and d⁸ ions of Co, Ni and Cu, whose orbital term is left out, were all too large, by 15 to 216%. For nuclei other than transition-metal guests' own, the method passed its check against 73 measured couplings of 45 centres: HSE06's median error in a coupling's size was 7%, with 65 within 30%. DD-PBE0's was 7%, r²SCAN's 10% and PBEsol's 19%. HSE06's median error in 16 measured quadrupole couplings' sizes was 8%, and 58 of 71 centres had the point group of their source's model. Signs weren't checked, and many of the measured values were read from abstracts or from others' tables. Another 8 measured centres have no finished calculation.", "known_error": "In tests in HSE06 on a few centres, the largest coupling of the atom with the most spin changed by up to 7% in a cell twice as large (5 centres, in SiC, AlN, Si₃N₄ and HfO₂), by up to 3% with a higher cutoff and finer grids (9 centres), and by under 1% when relaxed further (10). In the first two of those tests, weaker couplings changed by up to 11% and 6%. All of those were at the Γ point. For five more centres in smaller cells of InGaZnO₄, In₂O₃ and ZnO, three of them at a mean-value point, the higher cutoff and finer grids changed none by over 4%. In narrower gaps the spin reaches further, and the errors are larger: for Se⁺ in Si, in PBEsol, 512 sites on a mesh changed the nearest Si's coupling by about 20%, and a weaker one by over a factor of two. Each PAW file was tested on a few small radicals or free ions, against all-electron X2C in PySCF in the same functional, with the coupling's operator by our own code. Each isotope below has VASP's error in a for the worst test with s-like spin, and for the worst with pure p or d spin, whose a comes from polarisation alone, where there was such a test. Those errors are percentages of the all-electron HSE06 value, and a positive one lies on the side away from zero. With p or d spin, much of r²SCAN's and PBEsol's difference from HSE06 in a is this error in the core's treatment, so b and the atoms' spins compare the functionals more fairly. The field gradients weren't tested in that way. Quadrupole couplings of B, Zn, Ga, Ge and In may be somewhat off. Searching 47 defects again, with three times the random moves, found a state that was over 0.1 eV lower at 5 of their 154 stable charges (3%), all in oxides.", "definitions": "Couplings are for H = S·A·I, with the state's whole spin S, and include the sign of the isotope's magnetic moment. The isotropic part a is the contact term. The axial part b is half of the dipolar principal value of largest size, so an axial tensor has a + 2b along its axis and a − b across it. At g = 2, 28.0 MHz splits a line by 1 mT. Vzz is the electric field gradient's principal value of largest size, and η is |Vxx − Vyy|/|Vzz|. In the methods other than HSE06, b and Vzz are from the principal values whose axes lie nearest to HSE06's. An atom's spin is the net spin, in electrons, of all the space that is nearer to it than to any other atom, so a vacancy's is shared among its neighbours. The parts by angular momentum are those within its PAW sphere, which misses much of a diffuse orbital and can take in some of a neighbour's. Places are in Å from the defect's middle. They and the axes are in the Cartesian frame of the primitive cell below. A small v is a vacancy.", "notes": ["Another state, with S = 1/2, was relaxed too, and in HSE06 lies 0.22 eV above this one.", "Spin lies in the d shell of Fe. Except in high-spin d⁵ and octahedral d³, the missing orbital term can change its couplings by up to a factor of three, or even their sign."], "structure_in_HSE06": {"in_words": "One Fe lies between the sites, with 5 O at 2.01 to 2.61 Å and 2 Hf at 2.48 Å.", "atoms_as_element_x_y_z_spin": ["Fe 0.00 0.00 0.00 2.93", "O 0.52 1.74 -0.86 0.04", "O -0.51 -1.74 0.86 0.04", "O 0.03 -0.91 -1.82 0.04", "O -0.01 0.91 1.83 0.04", "Hf -1.82 -0.23 1.67 -0.05", "Hf 1.84 0.22 -1.66 -0.05", "O -2.29 1.25 0.14 0.02", "O 2.30 -1.25 -0.13 0.02", "Hf -1.26 -2.42 -1.07 -0.01", "Hf 1.27 2.41 1.08 -0.01"]}, "spin_on_all_atoms_by_element": {"HSE06": {"Fe": 2.93, "Hf": -0.11, "O": 0.18}, "DD-PBE0": {"Fe": 2.92, "Hf": -0.11, "O": 0.19}, "r²SCAN": {"Fe": 2.89, "Hf": -0.11, "O": 0.22}, "PBEsol": {"Fe": 2.8, "Hf": -0.09, "O": 0.29}}, "isotopes": {"⁵⁷Fe": {"I": "1/2", "γ/2π_MHz/T": 1.379, "natural_abundance_percent": 2.119, "tests_on_radicals": {"with pure d spin": {"all_electron_a_in_HSE06_MHz": -40.0, "VASP's_error_percent": {"HSE06": -3, "r²SCAN": 23, "PBEsol": 2}}}}, "¹⁷O": {"I": "5/2", "γ/2π_MHz/T": -5.774, "Q_barn": -0.0256, "natural_abundance_percent": 0.038, "tests_on_radicals": {"with s-like spin": {"all_electron_a_in_HSE06_MHz": -275, "VASP's_error_percent": {"HSE06": 3, "r²SCAN": 15, "PBEsol": 6}}, "with pure p spin": {"all_electron_a_in_HSE06_MHz": -58.8, "VASP's_error_percent": {"HSE06": 5, "r²SCAN": 69, "PBEsol": 19}}, "VASP's_error_in_b_in_HSE06_percent": 2}}, "¹⁷⁷Hf": {"I": "7/2", "γ/2π_MHz/T": 1.728, "Q_barn": 3.37, "natural_abundance_percent": 18.6, "tests_on_radicals": {"with pure d spin": "none", "with s-like spin": {"all_electron_a_in_HSE06_MHz": 511, "VASP's_error_percent": {"HSE06": 10, "r²SCAN": 10, "PBEsol": 12}}, "VASP's_error_in_b_in_HSE06_percent": -7}}}, "about_the_shells": "No symmetry was imposed on the runs. The approximate point group has those of the crystal's operations that keep the nearby atoms within 0.07 Å (0.2 Å in a flexible network, if its bonds match), and the main spins and their couplings within 15%, in HSE06 or on a mesh if one was run. Spins and tensors are averaged over it, since the supercell and its k-point often have less symmetry than the defect. Where they split like nuclei by more than that, the group found is too low. A shell is the nuclei of one element that lie about as far from the defect's middle and whose principal values match within about 5% of the largest, by symmetry or by chance. Its values are their mean, and its place, neighbours and axis are those of one of them. Only the defect's own atoms, those with the most spin and the most strongly coupled are given, and none that lies nearly as close to the defect's image in the next cell. The values are for one frozen structure, whose spin can be gathered on fewer atoms than ESR finds. A real centre that hops or tunnels between like distortions shows their average, and one on another of the host's sites may differ.", "approximate_point_group": "Ci", "shells": [{"nucleus": "⁵⁷Fe", "count": 1, "role": "the defect's own and the one with the most spin in HSE06", "place_Å": "0.00 0.00 0.00", "neighbours": "4 O at 2.01 to 2.04 Å and 2 Hf at 2.48 Å", "spin_on_each_atom": {"HSE06": 2.934, "DD-PBE0": 2.919, "r²SCAN": 2.891, "PBEsol": 2.797}, "spin_in_its_sphere_in_HSE06": {"s": 0.012, "p": 0.011, "d": 2.893}, "isotropic_a_MHz": {"HSE06": -20.8, "DD-PBE0": -19.8, "r²SCAN": -15.6, "PBEsol": -12.3}, "core's_part_of_a_in_HSE06_MHz": -31.6, "axial_b_MHz": {"HSE06": -8.51, "DD-PBE0": -8.55, "r²SCAN": -7.89, "PBEsol": -8.54}, "principal_values_in_HSE06_MHz": [-37.8, -15.4, -9.12], "axis_of_b_in_HSE06": "0.96 0.21 -0.18"}, {"nucleus": "¹⁷O", "count": 2, "place_Å": "-0.01 0.91 1.83", "from_the_nearest_atom_with_the_most_spin_Å": 2.04, "neighbours": "1 Fe at 2.04 Å and 3 Hf at 2.12 to 2.16 Å", "spin_on_each_atom": {"HSE06": 0.039, "DD-PBE0": 0.041, "r²SCAN": 0.047, "PBEsol": 0.06}, "spin_in_its_sphere_in_HSE06": {"s": 0.004, "p": 0.027}, "isotropic_a_MHz": {"HSE06": -11.7, "DD-PBE0": -11.8, "r²SCAN": -13.2, "PBEsol": -12.2}, "core's_part_of_a_in_HSE06_MHz": 1.54, "axial_b_MHz": {"HSE06": -1.91, "DD-PBE0": -1.94, "r²SCAN": -2.08, "PBEsol": -2.16}, "principal_values_in_HSE06_MHz": [-15.6, -11.2, -8.44], "axis_of_b_in_HSE06": "0.02 0.44 0.90", "quadrupole_coupling_eQVzz/h_MHz": {"HSE06": 1.68, "DD-PBE0": 1.66, "r²SCAN": 1.63, "PBEsol": 1.61}, "η_in_HSE06": 0.6}, {"nucleus": "¹⁷O", "count": 2, "place_Å": "-0.51 -1.74 0.86", "from_the_nearest_atom_with_the_most_spin_Å": 2.01, "neighbours": "1 Fe at 2.01 Å and 3 Hf at 2.09 to 2.18 Å", "spin_on_each_atom": {"HSE06": 0.044, "DD-PBE0": 0.045, "r²SCAN": 0.052, "PBEsol": 0.06}, "spin_in_its_sphere_in_HSE06": {"s": 0.003, "p": 0.032}, "isotropic_a_MHz": {"HSE06": -9.84, "DD-PBE0": -9.81, "r²SCAN": -11.1, "PBEsol": -9.26}, "core's_part_of_a_in_HSE06_MHz": 1.84, "axial_b_MHz": {"HSE06": -1.91, "DD-PBE0": -1.92, "r²SCAN": -2.03, "PBEsol": -2.01}, "principal_values_in_HSE06_MHz": [-13.7, -8.47, -7.4], "axis_of_b_in_HSE06": "0.25 0.88 -0.40", "quadrupole_coupling_eQVzz/h_MHz": {"HSE06": -1.26, "DD-PBE0": -1.3, "r²SCAN": -1.42, "PBEsol": -1.62}, "η_in_HSE06": 0.91}, {"nucleus": "¹⁷O", "count": 2, "place_Å": "-2.29 1.25 0.14", "from_the_nearest_atom_with_the_most_spin_Å": 2.61, "neighbours": "4 Hf at 2.17 to 2.27 Å", "spin_on_each_atom": {"HSE06": 0.018, "DD-PBE0": 0.019, "r²SCAN": 0.021, "PBEsol": 0.028}, "spin_in_its_sphere_in_HSE06": {"s": 0.002, "p": 0.015}, "isotropic_a_MHz": {"HSE06": -5.77, "DD-PBE0": -5.86, "r²SCAN": -6.68, "PBEsol": -6.51}, "core's_part_of_a_in_HSE06_MHz": 0.79, "axial_b_MHz": {"HSE06": -1.49, "DD-PBE0": -1.52, "r²SCAN": -1.67, "PBEsol": -1.81}, "principal_values_in_HSE06_MHz": [-8.75, -4.31, -4.24], "axis_of_b_in_HSE06": "0.92 -0.40 -0.03", "quadrupole_coupling_eQVzz/h_MHz": {"HSE06": 1.12, "DD-PBE0": 1.11, "r²SCAN": 1.11, "PBEsol": 1.13}, "η_in_HSE06": 0.84}, {"nucleus": "¹⁷⁷Hf", "count": 2, "place_Å": "1.84 0.22 -1.66", "from_the_nearest_atom_with_the_most_spin_Å": 2.48, "neighbours": "7 O at 2.08 to 2.26 Å and 1 Fe at 2.48 Å", "spin_on_each_atom": {"HSE06": -0.049, "DD-PBE0": -0.048, "r²SCAN": -0.049, "PBEsol": -0.041}, "spin_in_its_sphere_in_HSE06": {"s": -0.001, "p": -0.002, "d": -0.046}, "isotropic_a_MHz": {"HSE06": -6.12, "DD-PBE0": -5.93, "r²SCAN": -4.97, "PBEsol": -4.72}, "axial_b_MHz": {"HSE06": -0.53, "DD-PBE0": -0.51, "r²SCAN": -0.39, "PBEsol": -0.39}, "principal_values_in_HSE06_MHz": [-7.18, -5.79, -5.4], "axis_of_b_in_HSE06": "-0.58 -0.30 0.76"}, {"nucleus": "¹⁷⁷Hf", "count": 2, "place_Å": "0.80 0.21 3.71", "from_the_nearest_atom_with_the_most_spin_Å": 3.8, "neighbours": "7 O at 2.04 to 2.24 Å", "spin_on_each_atom": {"HSE06": 0.004, "DD-PBE0": 0.004, "r²SCAN": 0.005, "PBEsol": 0.006}, "spin_in_its_sphere_in_HSE06": {"d": 0.003}, "isotropic_a_MHz": {"HSE06": 1.77, "DD-PBE0": 1.84, "r²SCAN": 1.82, "PBEsol": 2.32}, "axial_b_MHz": {"HSE06": 0.19, "DD-PBE0": 0.2, "r²SCAN": 0.21, "PBEsol": 0.28}, "principal_values_in_HSE06_MHz": [2.15, 1.64, 1.52], "axis_of_b_in_HSE06": "0.39 -0.38 0.84"}, {"nucleus": "¹⁷O", "count": 2, "place_Å": "-2.83 -1.28 -0.06", "from_the_nearest_atom_with_the_most_spin_Å": 3.11, "neighbours": "4 Hf at 2.16 to 2.26 Å", "spin_on_each_atom": {"HSE06": -0.01, "DD-PBE0": -0.01, "r²SCAN": -0.01, "PBEsol": -0.009}, "spin_in_its_sphere_in_HSE06": {"p": -0.004}, "isotropic_a_MHz": {"HSE06": 1.33, "DD-PBE0": 1.31, "r²SCAN": 1.69, "PBEsol": 1.17}, "core's_part_of_a_in_HSE06_MHz": -0.19, "axial_b_MHz": {"HSE06": -0.17, "DD-PBE0": -0.16, "r²SCAN": -0.13, "PBEsol": -0.17}, "principal_values_in_HSE06_MHz": [1.58, 1.41, 1.0], "axis_of_b_in_HSE06": "0.92 0.17 0.35", "quadrupole_coupling_eQVzz/h_MHz": {"HSE06": 0.56, "DD-PBE0": 0.55, "r²SCAN": 0.53, "PBEsol": 0.46}, "η_in_HSE06": 0.92}, {"nucleus": "¹⁷⁷Hf", "count": 2, "place_Å": "-3.88 2.37 1.10", "from_the_nearest_atom_with_the_most_spin_Å": 4.68, "neighbours": "7 O at 2.03 to 2.26 Å", "spin_on_each_atom": {"HSE06": 0.002, "DD-PBE0": 0.002, "r²SCAN": 0.002, "PBEsol": 0.003}, "spin_in_its_sphere_in_HSE06": {"d": 0.001}, "isotropic_a_MHz": {"HSE06": 0.71, "DD-PBE0": 0.78, "r²SCAN": 0.86, "PBEsol": 1.11}, "axial_b_MHz": {"HSE06": 0.12, "DD-PBE0": 0.13, "r²SCAN": 0.14, "PBEsol": 0.18}, "principal_values_in_HSE06_MHz": [0.96, 0.6, 0.58], "axis_of_b_in_HSE06": "0.71 -0.60 -0.38"}], "agreement_between_methods": {"about": "Each is against HSE06. The overlap is 1 − Σ|s − s′|/Σ(|s| + |s′|) over all atoms, and is 1 where their spins are the same. The counts and the mean are over the shells above that have a principal value of 5 MHz or more in HSE06, and the mean is of the changes' sizes, in the principal value whose axis lies nearest to that of HSE06's largest. DD-PBE0 has nearly HSE06's share of exact exchange in this host, so their agreement is little test.", "DD-PBE0": {"overlap_of_the_atoms'_spins": 1.0, "shells_with_the_same_sign_of_a": "5 of 5", "same_strongest_shell": true, "mean_change_in_the_largest_principal_value_percent": 2}, "r²SCAN": {"overlap_of_the_atoms'_spins": 0.98, "shells_with_the_same_sign_of_a": "5 of 5", "same_strongest_shell": true, "mean_change_in_the_largest_principal_value_percent": 15}, "PBEsol": {"overlap_of_the_atoms'_spins": 0.96, "shells_with_the_same_sign_of_a": "5 of 5", "same_strongest_shell": true, "mean_change_in_the_largest_principal_value_percent": 14}}, "host_crystal": {"space_group": "P2_1/c", "primitive_cell_Å": ["5.1136 0.0000 -0.0068", "0.0000 5.1816 0.0000", "-0.8647 0.0000 5.2237"], "supercell_matrix": [[-1, 2, -1], [1, 2, 1], [2, -1, -1]], "nearest_image_Å": 12.4}, "run_times": ["a rough start in PBEsol or PBEsol+U, an HSE06 relaxation, and the couplings in HSE06 and then in the three other methods, in VASP (145 atoms): 5,118 s on 16 vCPUs (AMD EPYC).", "a rough start in PBEsol or PBEsol+U and an HSE06 relaxation of the other state, in VASP (145 atoms): 5,611 s on 16 vCPUs (AMD EPYC)."]}